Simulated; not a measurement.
{"formula": "Y8GaP3Te4", "space_group": "R-3m", "property": "electric field gradients and quadrupole couplings", "method": {"name": "r²SCAN+rVV10", "program": "dft", "known_error": "In our tests on 74 crystals, 83 quadrupole couplings of various elements lay typically 10% from the measured ones, and within 25% four times in five, though small ones can be far off."}, "notes": ["Spin–orbit coupling is left out, which can move the gradients at and beside Te. In our tests it moved some heavy elements' by next to nothing, and Bi's in Bi₂Se₃ by over half."], "caution": "Some of these results are doubtful; see the notes after them.", "structure": {"cell": {"a": 8.302, "c": 21.047}, "sites": [["Y", "6c", 0, 0, 0.2627], ["Y", "18h", 0.1667, 0.8333, 0.5945], ["Ga", "3a", 0, 0, 0], ["P", "9e", 0.5, 0, 0], ["Te", "3b", 0, 0, 0.5], ["Te", "9d", 0.5, 0, 0.5]], "relaxed_in": "r²SCAN+rVV10", "starting_structure": "a calculated one from the Alexandria database"}, "values": {"sites": null}, "ground_state": {"method": "r²SCAN+rVV10", "program": "dft", "energy_above_hull_meV_per_atom": 23, "magnetic_order": "none"}, "notes_on_the_results": {"notes": ["The gradients are for atoms at rest. Vzz is the tensor's principal value of largest size, in 10²¹ V/m², and η its asymmetry. C_Q is the size of eQVzz/h, for ⁶⁹Ga, which has spin 3/2 and Q = +171 mb (Stone, IAEA, INDC(NDS)-0833, 2021). A site's number counts its element's sites in the structure's order. None is given as a value, since a gradient at Ga didn't settle.", "The gradient at Ga didn't settle, since its Vzz of about +0.26 changes by 0.07 on a coarser mesh of k-points.", "Vzz at other sites: Y1 +0.52, Y2 −1.98, P −0.55, Te1 +4.26, Te2 +4.02.", "At another element's site that isn't called unsure, a coarser mesh of k-points may change the gradient by up to a quarter, or by 0.04 × 10²¹ V/m² where it is small."]}, "run_times": {"this_property": ["r²SCAN+rVV10 single point with electric field gradients, 2 runs (16 atoms): 13 s (6×6×6 k-mesh) and 20 s (448 k-points) on 16 vCPUs."]}}